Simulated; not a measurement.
{"formula": "BaCuP", "space_group": "I4_1md", "property": "spin–orbit splittings at the band edges", "method": {"name": "r²SCAN with spin–orbit coupling", "program": "dft", "known_error": "In our tests on 11 semiconductors with no atom heavier than tellurium, r²SCAN's split-off energies were typically 5% under the measured ones (in Carrier and Wei, arXiv:cond-mat/0403409), while its gaps are usually too narrow, and its spin splittings have had only one test against measurement (Sakano et al., arXiv:1205.3005)."}, "notes": ["The bands, and so the gap, were made self-consistent with spin–orbit coupling, with no atom moved.", "Coordinates of k are in the reciprocal axes of the conventional cell."], "caution": "The crystal's structure or ground state is in some doubt; see the notes after the results.", "structure": {"cell": {"a": 4.376, "c": 14.52}, "sites": [["Ba", "4a", 0, 0, 0], ["Cu", "4a", 0, 0, 0.4153], ["P", "4a", 0, 0, 0.5816]], "relaxed_in": "r²SCAN", "starting_structure": "a calculated one from the Alexandria database"}, "values": {"r²SCAN_gap_without_the_coupling_eV": 0.38, "r²SCAN_gap_with_the_coupling_eV": 0.38, "valence_top_at": "near k = (0.1, 0.03, 0)", "conduction_bottom_at": "Γ", "valence_spin_splitting_meV": 6, "conduction_spin_splitting_meV": 0, "conduction_spin_splitting_coefficient_α_eV_Å": "under 0.05"}, "ground_state": {"method": "r²SCAN", "program": "dft", "energy_above_hull_meV_per_atom": 52, "magnetic_order": "none"}, "notes_on_the_results": {"notes": ["Without the coupling, neither edge is a threefold level that lies clear of the other bands, so no split-off energy is given.", "Spins at the valence edge: the band's two branches lie 5.6 meV apart. The edge lies 0.145 Å⁻¹ from Γ, where time reversal makes them meet, and 22 meV higher than the band there. That is more than the splitting, so the edge has been moved by something else, and no linear coefficient describes it. Close to Γ the band's branches part by 2αk, with α of 0.07 eV Å across [0 0 1] and next to nothing along it, which doesn't count as the edge's.", "Spins at the conduction edge: the band's two branches lie within 1 meV of each other. Near Γ they have no splitting that is linear in k, or one with a coefficient under 0.05 eV Å. The fit gives about 0.005, which is too small to be resolved here.", "The remaining notes are on the crystal's structure and ground state.", "The crystal lies 52 meV per atom above another structure of this formula, one from the Materials Project in space group P6_3/mmc.", "In r²SCAN, a gap as narrow as this crystal's is often half the real one, or less."]}, "run_times": {"this_property": ["r²SCAN+SOC single point with band energies (6 atoms, 100 k-points, with a search for the band edges over many further k-points): 13 s on 16 vCPUs (Intel Xeon)."]}}